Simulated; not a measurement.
{"formula": "KLiN2H4S2O6", "space_group": "P2_1", "property": "electronic permittivity and Born charges", "method": {"name": "HSE06 perturbation theory, with the ions held, on the structure from r²SCAN", "program": "dft", "known_error": "In our tests of HSE06 on 19 crystals without moments, the electronic permittivity was typically 2% from the measured one, and at worst 35% too low, but no tested crystal was molecular or hydrogen-bonded."}, "notes": ["The indices and the reflectance, at normal incidence, hold well below the gap and above the vibrations, and the polarisability is by Clausius and Mossotti's relation. A single permittivity is a mean over directions, and the single index and the reflectance follow from the mean electronic permittivity. The principal indices are listed lowest first, and the birefringence is their spread.", "Tensors have x along a and y in the plane of a and b, and a Born tensor is that of the atom at its site's listed position, with a row for each direction of the field. An element's sites are numbered in the structure's order.", "The structure's stability wasn't tested in HSE06.", "The remaining notes are on the crystal's structure and ground state.", "The gap in r²SCAN is typically 20 to 30% too narrow, by our tests."], "structure": {"cell": {"a": 5.18, "b": 8.461, "c": 8.836, "beta": 105.15}, "sites": [["K", "2a", 0.2039, 0, 0.0379], ["Li", "2a", 0.0979, 0.6892, 0.6581], ["N", "2a", 0.4128, 0.3092, 0.7375], ["N", "2a", 0.4462, 0.4518, 0.4266], ["H", "2a", 0.3268, 0.5476, 0.4291], ["H", "2a", 0.3569, 0.9827, 0.5408], ["H", "2a", 0.46, 0.3397, 0.6356], ["H", "2a", 0.4897, 0.2011, 0.7771], ["S", "2a", 0.0857, 0.308, 0.7055], ["S", "2a", 0.3608, 0.3701, 0.25], ["O", "2a", 0.0022, 0.4734, 0.6789], ["O", "2a", 0.0339, 0.7116, 0.4337], ["O", "2a", 0.0334, 0.243, 0.8465], ["O", "2a", 0.0777, 0.3307, 0.2264], ["O", "2a", 0.4033, 0.4822, 0.1333], ["O", "2a", 0.4727, 0.7288, 0.738]], "relaxed_in": "r²SCAN", "starting_structure": "a measured one from the Crystallography Open Database"}, "values": {"electronic_permittivity": 2.2, "refractive_index": 1.48, "principal_refractive_indices": [1.481, 1.484, 1.488], "birefringence": 0.007, "reflectance_below_the_gap": 0.038, "electronic_polarisability_Å3_per_formula_unit": 12.8, "electronic_permittivity_tensor": [[2.22, 0, 0], [0, 2.2, 0], [0, 0, 2.19]], "born_charges_e": [{"site": "K", "mean": 1.23, "tensor": [[1.13, 0.07, 0.03], [0.04, 1.16, -0.06], [0, -0.13, 1.38]]}, {"site": "Li", "mean": 1.13, "tensor": [[1.14, -0.08, -0.03], [0.13, 1.21, 0.01], [-0.03, 0, 1.05]]}, {"site": "N1", "mean": -1.12, "tensor": [[-1.57, 0, -0.13], [-0.04, -0.87, 0.07], [-0.07, 0.06, -0.92]]}, {"site": "N2", "mean": -1.04, "tensor": [[-0.75, 0.03, 0.14], [0.05, -0.91, -0.09], [0, -0.13, -1.46]]}, {"site": "H1", "mean": 0.39, "tensor": [[0.49, -0.17, -0.07], [-0.24, 0.47, -0.03], [-0.09, -0.04, 0.22]]}, {"site": "H2", "mean": 0.34, "tensor": [[0.33, 0.01, 0.12], [-0.01, 0.28, 0.12], [0.16, 0.13, 0.39]]}, {"site": "H3", "mean": 0.42, "tensor": [[0.31, 0.2, -0.19], [0.09, 0.35, -0.15], [-0.11, -0.21, 0.62]]}, {"site": "H4", "mean": 0.39, "tensor": [[0.28, -0.2, 0.17], [-0.09, 0.6, -0.13], [0.06, -0.04, 0.29]]}, {"site": "S1", "mean": 3.19, "tensor": [[3.27, -0.07, 0.07], [-0.02, 3.21, 0.09], [-0.08, -0.12, 3.08]]}, {"site": "S2", "mean": 3.11, "tensor": [[3.14, -0.08, -0.16], [0, 3.17, -0.23], [0.07, 0.01, 3.0]]}, {"site": "O1", "mean": -1.39, "tensor": [[-1.07, 0.35, -0.1], [0.22, -2.12, 0.17], [-0.02, 0.24, -0.99]]}, {"site": "O2", "mean": -1.41, "tensor": [[-1.21, 0.27, -0.34], [0.24, -1.35, 0.57], [-0.17, 0.42, -1.68]]}, {"site": "O3", "mean": -1.27, "tensor": [[-1.13, -0.14, 0.37], [-0.09, -1.08, 0.3], [0.34, 0.33, -1.59]]}, {"site": "O4", "mean": -1.3, "tensor": [[-1.9, -0.3, -0.05], [-0.31, -1.03, 0.05], [-0.2, 0, -0.98]]}, {"site": "O5", "mean": -1.34, "tensor": [[-1.07, -0.31, 0.27], [-0.28, -1.44, 0.4], [0.26, 0.36, -1.51]]}, {"site": "O6", "mean": -1.32, "tensor": [[-1.39, -0.52, -0.11], [-0.56, -1.66, -0.08], [-0.1, -0.01, -0.9]]}]}, "ground_state": {"method": "r²SCAN", "program": "dft", "energy_above_hull_meV_per_atom": 74, "magnetic_order": "none"}, "run_times": {"this_property": ["HSE06 single point (32 atoms, 6 k-points): 46 s on 16 vCPUs (Intel Xeon).", "HSE06 DFPT permittivity and Born charges with their ground state (32 atoms, 6 k-points, further k-points of its own for the field's response): 1.8 min on 16 vCPUs (Intel Xeon).", "Together these used 42 vCPU-minutes."]}}